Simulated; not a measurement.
{"formula": "ZnScCrS4", "space_group": "Imma", "property": "phonon spectrum", "method": {"name": "harmonic phonons by finite displacements in r²SCAN", "program": "The DFT code for the forces and phonopy 4.13 for the interpolation, with our own scripts for the force constants and sums", "known_error": "In our tests of r²SCAN on magnetic insulators, mostly with a U, the highest optical frequency at Γ, without any longitudinal shift, was typically 1% from the measured one and at worst 35% (17 crystals), and the entropy, which lacks the spins' part, up to 22% too low (4)."}, "notes": ["The force constants are from frozen waves at 5 distinct wavevectors, on a superlattice that is at least 14 Å across.", "The LO–TO splitting is from Born charges and ε∞ found by perturbation theory with PBEsol+U, on the crystal as relaxed in PBEsol+U, with a U of 2.8 eV on Cr, so the longitudinal modes and the highest frequency are less sure than the rest.", "The optical frequencies at Γ are without the shift of the longitudinal modes.", "The sums over the modes are given whether or not the crystal survives to each temperature, and leave out anharmonicity, thermal expansion and the spins' part.", "An instability between the calculated wavevectors could be missed, as could a weak one to a uniform strain.", "The Debye temperature is that of a Debye spectrum with the same mean frequency, and can lie far from the usual one, which rests on the sound waves.", "The dispersion's lines are in the reciprocal axes of the conventional cell, and run from Γ up to the wave that doubles the primitive cell. A point with * is interpolated, which is least sure for the lowest branches, and can make a real mode imaginary. At ζ = 0 the longitudinal modes have their shift for that direction.", "Wavevectors q are in the reciprocal axes of the conventional cell.", "The remaining notes are on the crystal's structure and ground state.", "r²SCAN can choose the wrong magnetic order, or give one to a crystal that really has none."], "caution": "The crystal's structure or ground state is in some doubt; see the notes after the results.", "structure": {"cell": {"a": 7.238, "b": 7.263, "c": 10.244}, "sites": [["Zn", "4e", 0, 0.25, 0.6281], ["Sc", "4c", 0.25, 0.25, 0.25], ["Cr", "4a", 0, 0, 0], ["S", "8h", 0, 0.0058, 0.237], ["S", "8i", 0.2279, 0.25, 0.9999]], "relaxed_in": "r²SCAN", "starting_structure": "a calculated one from the Alexandria database"}, "values": {"has_imaginary_modes": false, "highest_frequency_cm-1": 414, "optical_frequencies_at_gamma_cm-1": [96, 111, 111, 112, 120, 122, 128, 131, 137, 167, 172, 217, 226, 227, 231, 233, 238, 247, 247, 264, 268, 269, 273, 274, 276, 279, 280, 284, 292, 296, 303, 327, 329, 337, 350, 357, 372, 382, 394], "highest_longitudinal_frequency_at_gamma_cm-1": 402, "frequencies_at_zone_boundary_cm-1": {"q = (0, 1/2, 1/2)": [67, 71, 88, 93, 98, 103, 111, 121, 133, 140, 160, 170, 172, 175, 186, 201, 205, 234, 241, 245, 252, 256, 257, 261, 261, 271, 272, 285, 288, 291, 293, 295, 316, 321, 322, 331, 338, 339, 358, 365, 372, 414], "q = (1/2, 0, 1/2)": [70, 72, 84, 85, 106, 112, 117, 120, 125, 154, 164, 165, 171, 177, 179, 216, 219, 234, 236, 236, 246, 258, 261, 268, 270, 270, 275, 280, 293, 294, 294, 295, 307, 312, 325, 337, 340, 351, 355, 360, 386, 395], "q = (0, 0, 1)": [80, 83, 84, 102, 109, 110, 122, 124, 126, 148, 163, 168, 169, 180, 181, 193, 222, 230, 231, 235, 256, 262, 262, 264, 264, 270, 273, 278, 292, 294, 298, 298, 309, 325, 332, 335, 338, 347, 348, 360, 378, 385], "q = (1/2, 1/2, 0)": [84, 84, 100, 100, 116, 116, 118, 118, 149, 149, 166, 166, 169, 169, 187, 187, 208, 208, 237, 237, 257, 257, 267, 267, 272, 272, 280, 280, 292, 292, 295, 295, 315, 315, 336, 336, 343, 343, 364, 364, 374, 374]}, "dispersion_cm-1": {"(ζ, 0, 0)": {"ζ = 0": [0, 0, 0, 96, 111, 112, 112, 120, 122, 128, 131, 137, 167, 172, 226, 227, 228, 231, 233, 238, 247, 247, 264, 269, 273, 273, 274, 279, 280, 284, 292, 296, 303, 327, 327, 329, 337, 357, 367, 372, 382, 394], "ζ = 1/2*": [64, 73, 89, 99, 114, 114, 114, 125, 132, 134, 149, 154, 162, 191, 203, 207, 211, 234, 237, 241, 244, 255, 264, 267, 269, 271, 277, 285, 290, 291, 292, 296, 297, 318, 338, 340, 347, 347, 350, 359, 385, 388], "ζ = 1": [80, 83, 84, 102, 109, 110, 122, 124, 126, 148, 163, 168, 169, 180, 181, 193, 222, 230, 231, 235, 256, 262, 262, 264, 264, 270, 273, 278, 292, 294, 298, 298, 309, 325, 332, 335, 338, 347, 348, 360, 378, 385]}, "(0, ζ, 0)": {"ζ = 0": [0, 0, 0, 96, 111, 112, 114, 120, 122, 130, 131, 137, 167, 172, 217, 226, 227, 231, 233, 238, 247, 247, 264, 268, 269, 273, 274, 276, 279, 280, 284, 296, 303, 315, 327, 329, 337, 350, 357, 382, 394, 402], "ζ = 1/2*": [60, 79, 96, 96, 108, 114, 115, 117, 120, 130, 140, 170, 175, 176, 192, 198, 216, 235, 235, 243, 248, 253, 255, 262, 268, 270, 276, 280, 288, 289, 294, 298, 318, 319, 324, 328, 334, 347, 358, 367, 372, 408], "ζ = 1": [80, 83, 84, 102, 109, 110, 122, 124, 126, 148, 163, 168, 169, 180, 181, 193, 222, 230, 231, 235, 256, 262, 262, 264, 264, 270, 273, 278, 292, 294, 298, 298, 309, 325, 332, 335, 338, 347, 348, 360, 378, 385]}, "(0, 0, ζ)": {"ζ = 0": [0, 0, 0, 96, 111, 111, 112, 120, 123, 128, 131, 137, 172, 175, 217, 226, 227, 231, 233, 238, 247, 247, 264, 268, 273, 274, 276, 279, 279, 280, 285, 292, 303, 320, 327, 329, 337, 350, 372, 382, 382, 395], "ζ = 1/2*": [52, 55, 96, 96, 106, 110, 113, 118, 123, 128, 129, 154, 169, 183, 200, 219, 228, 233, 234, 248, 250, 250, 259, 264, 267, 272, 274, 281, 284, 286, 296, 300, 302, 319, 323, 335, 336, 345, 366, 367, 385, 392], "ζ = 1": [80, 83, 84, 102, 109, 110, 122, 124, 126, 148, 163, 168, 169, 180, 181, 193, 222, 230, 231, 235, 256, 262, 262, 264, 264, 270, 273, 278, 292, 294, 298, 298, 309, 325, 332, 335, 338, 347, 348, 360, 378, 385]}}, "density_of_states": {"bin_width_cm-1": 25, "percent_of_modes": [0, 1, 2, 6, 12, 5, 6, 5, 5, 9, 13, 14, 5, 9, 5, 4, 1]}, "mean_frequency_cm-1": 233, "mean_frequency_by_element_cm-1": {"Zn": 144, "Sc": 220, "Cr": 221, "S": 262}, "debye_temperature_of_the_mean_frequency_K": 447, "widest_gap_cm-1": 0, "zero_point_energy_meV_per_atom": 43.4, "vibrational_free_energy_meV_per_atom": {"50 K": 43, "100 K": 41, "200 K": 28, "298 K": 6, "600 K": -103, "1000 K": -307}, "vibrational_entropy_J_per_K_mol_atoms": {"50 K": 1.6, "100 K": 6.7, "200 K": 17.5, "298 K": 25.9, "600 K": 42.3, "1000 K": 54.8}, "isochoric_heat_capacity_J_per_K_mol_atoms": {"50 K": 3.9, "100 K": 11.3, "200 K": 19.5, "298 K": 22.2, "600 K": 24.2, "1000 K": 24.7}, "isochoric_specific_heat_at_298_K_J_per_g_K": 0.535, "mean_on_site_force_constant_N_per_m": {"Zn": 97, "Sc": 154, "Cr": 169, "S": 142}, "rms_displacement_along_one_axis_at_298_K_Å": {"Zn": 0.095, "Sc": 0.09, "Cr": 0.078, "S": 0.083}, "rms_displacement_along_one_axis_at_0_K_Å": {"Zn": 0.046, "Sc": 0.047, "Cr": 0.042, "S": 0.049}, "rms_displacement_by_axis_at_298_K_Å": {"Zn": {"a": 0.1, "b": 0.09, "c": 0.094}, "Sc": {"a": 0.084, "b": 0.092, "c": 0.093}, "Cr": {"a": 0.079, "b": 0.076, "c": 0.078}, "S": {"a": 0.085, "b": 0.081, "c": 0.084}}}, "ground_state": {"method": "r²SCAN", "program": "dft", "energy_above_hull_meV_per_atom": 30, "magnetic_order": "antiferromagnetic"}, "notes_on_the_results": {"notes": ["The zone's boundary is listed only where a wave doubles the cell. The softest mode there has 45% of its kinetic energy on S, 33% on Sc and 15% on Zn, and moves the atoms mostly along a. Sc moves furthest.", "The spectrum has no gap wider than 6 cm⁻¹.", "The forces are those of its calculated antiferromagnetic order at 0 K.", "The remaining notes are on the crystal's structure and ground state.", "Without a U, the gap in r²SCAN of a compound with moments on an open d shell can be several times too narrow."]}, "run_times": {"this_property": ["r²SCAN single point, 65 runs (spin-polarised): from 26 s (28 atoms, 64 k-points) to 2.8 min (56 atoms, 32 k-points) on 16 vCPUs, summing to 95 min.", "PBEsol+U single point (28 atoms, 24 k-points, spin-polarised): 28 s on 4 vCPUs (AMD EPYC).", "PBEsol+U single point, 2 runs (28 atoms, spin-polarised): 15 s (72 k-points) and 29 s (128 k-points) on 16 vCPUs (AMD EPYC).", "PBEsol+U relaxation, 2 runs (28 atoms, spin-polarised): 15 s (36 k-points, 2 steps) and 17 s (24 k-points, 5 steps) on 16 vCPUs (AMD EPYC).", "PBEsol+U single point with band energies, 3 runs (28 atoms, 72 k-points, spin-polarised): from 21 s (bands at 6 k-points) to 42 s (bands at 70 k-points) on 16 vCPUs (AMD EPYC), summing to 85 s.", "PBEsol+U DFPT permittivity and Born charges with their ground state (28 atoms, 54 k-points, further k-points of its own for the field's response, spin-polarised): 2.8 min on 16 vCPUs (AMD EPYC).", "phonopy, phonon spectrum and thermal properties from given force constants (14 atoms): 5 s on 4 vCPUs (AMD EPYC).", "phonopy, phonon density of states from given force constants (14 atoms): 3 s on 4 vCPUs (AMD EPYC).", "phonopy, phonon dispersion from given force constants (14 atoms): 2 s on 4 vCPUs (AMD EPYC).", "Together these used 27 vCPU-hours."]}}